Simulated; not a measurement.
{"material": "amorphous SiO₂/largely crystalline HfO₂ with an oxide layer of 75% Ga and 25% Al", "family": "dipole layers between amorphous silica and largely crystalline hafnia", "design": {"dopant": "Al", "codopant": "Ga", "share": 75}, "added_cations_1e14_per_cm2": {"Al": 1.81, "Ga": 5.44}, "method": "Learned potentials made this structure. NEP89 quenched the two films, and PET-MAD relaxed them, and then, with every mass set to 25 u, melted the middle of the stack at 5000 K, held it at 3200 K for 4.5 ps, cooled it to 1400 K in 9 ps and then to 100 K, and relaxed it. r²SCAN at 500 eV (PAW, Γ point, dipole correction) then relaxed it for up to 12 steps, towards 0.12 eV/Å. Atoms tagged 0 stayed where the potentials put them, and those tagged 2 moved as one body. The undoped stacks' and crystalline oxides' values were calculated beforehand in the DFT code, with the same PAW files. A threshold shift is the vacuum step of a blank, which is the same stack with a layer of HfO₂, less this stack's.", "check_against_measurements": "This method missed its check: for six elements, differences between mean shifts were 0.32 V off, where 0.25 was allowed and predicting no change gives 0.44. That supports a large change's direction, and not its size. The other quantities are unchecked. Measured with Al alone, in other stacks: +40 mV for each 10¹⁴/cm² (Suarez-Segovia et al., IEEE Electron Device Letters), and +0.12 V for 0.56 nm of its oxide (Zheng et al., IEEE Transactions on Electron Devices, 2022). No measured shift was compared for Ga.", "limits": "There is no silicon channel, gate metal or fixed charge, and the layer was put at the interface by hand. The potentials have no explicit long-range electrostatics. PET-MAD's energies favour large dipoles more than r²SCAN's do, so it probably exaggerates differences between layers. The slab's free faces can set its gap. The melt's height is fixed by an assumed volume for each oxide, which the added thickness mostly repeats.", "note": "This is one small glass. Its step scatters from glass to glass by 0.6 to 1.2 V, depending on the layer, so only the mean of many is a prediction. A state's shares are as the DFT code divides it among the atoms, and another division would give other shares.", "zero_of_the_shifts": "The blank only adds HfO₂ to HfO₂, which should shift nothing, yet its vacuum step lies 0.26 ± 0.05 V from that of the stack with no layer, for an unknown cause. So the zero of these shifts is unsure by about that much, and those from the blank were mostly more negative than the measured ones.", "threshold_shift_of_all_cells_V": {"mean": 0.098, "standard_error": 0.073, "cells": 128, "mean_from_the_stack_with_no_layer": 0.363}, "r2SCAN": {"vacuum_step_hafnia_less_silica_eV": -2.771, "slab_gap_eV": 2.375, "highest_filled_state_shares": {"Si": 0.03, "O": 0.94, "Hf": 0.0, "Ga": 0.03, "Al": 0.0}, "lowest_empty_state_shares": {"Si": 0.01, "O": 0.5, "Hf": 0.28, "Ga": 0.2, "Al": 0.01}, "threshold_shift_V": 1.523, "largest_force_left_eV_per_angstrom": 0.074, "dopants": {"Al": {"effective_coordination_number": 3.95, "oxygen_bond_angstrom": 1.769, "share_of_its_oxygens_on_Si": 0.25, "share_of_its_oxygens_on_Hf": 0.75}, "Ga": {"effective_coordination_number": 3.92, "oxygen_bond_angstrom": 1.858, "share_of_its_oxygens_on_Si": 0.38, "share_of_its_oxygens_on_Hf": 0.67}}, "Si_O_Si_bridges": 42, "oxygens_on_one_Si": 13, "O_O_bonds": 0}, "structure_from_the_learned_potentials": {"cell_angstrom": [10.5, 10.5, 29.0], "elements": "Si O O O O O O Si O Si O O Si O Si Si O O O O O O O Si O Si Si Si O Si O O Si O Si O O O Si Si O O O O O O Si Si O O O O O O Si Si O O O O O Si Si O O O O Si O Si O Si Hf O O Hf O O Hf Hf Hf O O Hf O O Hf O O O O O O Hf Hf O O Hf O O O O O O O O Hf O O Hf O O Hf Hf O O Hf O O O O O O Hf O Hf O O O Hf O O O Hf Hf Hf Hf O O O O O Hf Hf Ga O O O O O Ga O Ga O Al O Al Ga Ga O Ga O O O", "tags": "11101010101011101001100101010110001111101001011000011100110100110100000121111222111222112121221211121112111222122122121122212111121221212121222211111111111111111111", "positions_angstrom": [[6.85, 4.224, 12.03], [10.097, 1.039, 11.458], [9.57, 4.012, 14.147], [4.388, 4.452, 6.371], [0.21, 8.957, 12.516], [7.135, 4.186, 6.304], [9.615, 0.43, 13.902], [8.097, 5.47, 6.679], [4.538, 1.821, 11.936], [2.338, 1.19, 6.115], [6.426, 1.346, 10.124], [5.652, 2.505, 7.748], [5.665, 7.586, 9.961], [6.991, 6.649, 10.143], [7.928, 4.467, 14.69], [0.326, 8.301, 8.74], [6.734, 8.351, 13.478], [5.387, 7.601, 8.348], [7.51, 8.94, 7.282], [6.313, 0.208, 12.642], [10.047, 6.229, 12.425], [2.685, 3.723, 8.083], [7.8, 0.941, 7.872], [0.671, 2.253, 11.29], [9.202, 10.196, 5.726], [6.079, 1.495, 11.708], [0.176, 9.542, 6.058], [0.1, 4.828, 13.076], [9.549, 5.746, 5.978], [3.3, 1.03, 11.26], [1.072, 2.395, 15.099], [5.148, 8.707, 6.087], [6.307, 1.23, 8.52], [0.181, 9.492, 7.672], [9.753, 10.26, 12.406], [5.282, 4.625, 12.154], [10.022, 7.886, 10.151], [4.295, 7.2, 10.634], [7.317, 5.276, 9.379], [5.132, 10.328, 6.343], [6.981, 2.638, 12.411], [1.743, 5.409, 6.143], [5.978, 4.854, 8.585], [1.45, 5.061, 13.932], [0.517, 6.892, 7.95], [3.386, 1.677, 9.76], [0.238, 7.536, 11.626], [0.481, 6.482, 6.376], [0.49, 7.967, 5.59], [2.345, 2.781, 5.658], [3.814, 0.568, 5.798], [6.204, 8.92, 10.746], [1.798, 8.742, 9.281], [0.25, 3.657, 11.97], [2.765, 4.144, 6.513], [6.256, 7.944, 7.018], [7.607, 4.268, 10.605], [6.709, 7.415, 16.0], [8.501, 5.274, 8.255], [3.368, 9.955, 11.37], [6.557, 0.323, 5.68], [7.849, 10.387, 6.611], [6.283, 8.707, 14.998], [8.426, 9.584, 11.824], [1.267, 0.123, 5.486], [0.937, 2.56, 9.73], [5.297, 0.058, 7.969], [2.272, 2.344, 8.828], [1.971, 1.234, 7.699], [5.749, 4.013, 7.194], [7.004, 6.656, 6.399], [6.89, 9.292, 12.142], [9.96, 2.218, 23.079], [2.006, 1.691, 12.012], [4.87, 5.651, 17.721], [9.439, 5.505, 19.607], [7.624, 4.085, 19.878], [3.562, 3.966, 23.506], [2.12, 7.465, 21.984], [4.711, 5.715, 23.072], [9.688, 2.031, 14.977], [7.016, 10.016, 15.664], [1.94, 0.416, 19.941], [9.958, 5.717, 23.088], [5.96, 5.716, 21.487], [6.002, 0.465, 23.453], [8.402, 2.16, 18.806], [10.388, 6.377, 17.963], [8.81, 7.468, 23.514], [9.128, 1.163, 16.788], [8.814, 0.474, 23.514], [2.081, 3.851, 19.849], [8.811, 3.966, 23.509], [4.709, 9.212, 23.078], [10.023, 9.262, 19.525], [0.71, 9.21, 21.502], [4.018, 5.816, 14.778], [5.839, 2.293, 15.936], [9.848, 0.824, 19.365], [0.753, 3.968, 23.452], [7.813, 6.105, 18.458], [4.919, 3.71, 19.476], [1.779, 7.165, 11.613], [3.238, 9.214, 21.69], [4.672, 0.317, 19.388], [2.315, 5.476, 17.103], [8.734, 7.078, 16.924], [8.489, 2.218, 21.69], [0.754, 0.467, 23.452], [7.375, 7.467, 21.981], [9.959, 3.516, 19.004], [3.562, 7.465, 23.505], [9.961, 9.216, 23.089], [6.04, 5.534, 19.342], [8.488, 9.219, 21.703], [3.234, 5.716, 21.689], [3.318, 4.092, 18.241], [0.717, 2.216, 21.497], [9.529, 8.77, 15.783], [2.186, 10.359, 15.794], [0.708, 5.72, 21.5], [3.241, 2.214, 21.696], [6.003, 3.972, 23.453], [1.053, 2.072, 19.399], [3.563, 0.463, 23.509], [4.269, 8.945, 19.683], [4.209, 2.686, 14.442], [4.27, 3.2, 16.778], [9.487, 7.457, 20.164], [7.376, 0.468, 21.986], [2.509, 7.556, 19.849], [8.487, 5.718, 21.699], [6.002, 7.462, 23.448], [1.894, 7.301, 17.98], [7.373, 3.968, 21.98], [2.811, 1.92, 15.819], [4.709, 2.215, 23.085], [7.77, 2.83, 15.162], [5.963, 2.222, 21.502], [5.607, 7.476, 19.631], [0.752, 7.468, 23.462], [5.963, 9.211, 21.495], [2.124, 3.965, 21.98], [2.125, 0.464, 21.982], [2.233, 5.981, 15.22], [6.624, 2.283, 17.774], [8.519, 9.026, 18.095], [0.744, 8.991, 17.954], [3.564, 8.648, 17.745], [4.539, 0.718, 16.216], [5.587, 1.867, 19.585], [2.123, 2.405, 17.691], [4.612, 4.337, 13.78], [6.182, 4.505, 15.232], [8.481, 10.013, 16.615], [7.587, 5.048, 13.206], [3.785, 9.618, 16.268], [2.857, 8.307, 10.672], [0.791, 9.195, 15.97], [7.284, 0.921, 19.874], [5.415, 6.037, 16.017], [8.523, 5.534, 15.77], [4.688, 8.696, 15.135], [1.743, 7.631, 15.845]]}, "structure_after_r2SCAN": {"cell_angstrom": [10.5, 10.5, 29.0], "elements": "Si O O O O O O Si O Si O O Si O Si Si O O O O O O O Si O Si Si Si O Si O O Si O Si O O O Si Si O O O O O O Si Si O O O O O O Si Si O O O O O Si Si O O O O Si O Si O Si Hf O O Hf O O Hf Hf Hf O O Hf O O Hf O O O O O O Hf Hf O O Hf O O O O O O O O Hf O O Hf O O Hf Hf O O Hf O O O O O O Hf O Hf O O O Hf O O O Hf Hf Hf Hf O O O O O Hf Hf Ga O O O O O Ga O Ga O Al O Al Ga Ga O Ga O O O", "tags": "11101010101011101001100101010110001111101001011000011100110100110100000121111222111222112121221211121112111222122122121122212111121221212121222211111111111111111111", "positions_angstrom": [[6.766, 4.309, 11.938], [10.02, 1.169, 11.418], [9.428, 4.196, 14.016], [4.388, 4.452, 6.371], [0.125, 9.085, 12.505], [7.135, 4.186, 6.304], [9.492, 0.551, 13.836], [8.097, 5.47, 6.679], [4.472, 1.877, 11.954], [2.338, 1.19, 6.115], [6.392, 1.398, 10.124], [5.652, 2.505, 7.748], [5.633, 7.589, 9.95], [6.956, 6.645, 10.156], [7.793, 4.69, 14.565], [0.326, 8.301, 8.74], [6.682, 8.444, 13.374], [5.387, 7.601, 8.348], [7.51, 8.94, 7.282], [6.264, 0.279, 12.593], [9.966, 6.36, 12.384], [2.685, 3.723, 8.083], [7.8, 0.941, 7.872], [0.631, 2.346, 11.254], [9.202, 10.196, 5.726], [6.008, 1.58, 11.688], [0.176, 9.542, 6.058], [0.024, 4.953, 12.989], [9.549, 5.746, 5.978], [3.24, 1.07, 11.288], [0.868, 2.573, 14.987], [5.148, 8.707, 6.087], [6.307, 1.23, 8.52], [0.181, 9.492, 7.672], [9.665, 10.38, 12.339], [5.198, 4.713, 11.957], [9.999, 7.95, 10.143], [4.267, 7.225, 10.654], [7.314, 5.289, 9.363], [5.132, 10.328, 6.343], [6.877, 2.743, 12.417], [1.743, 5.409, 6.143], [5.978, 4.854, 8.585], [1.36, 5.167, 13.87], [0.517, 6.892, 7.95], [3.359, 1.671, 9.779], [0.198, 7.656, 11.624], [0.481, 6.482, 6.376], [0.49, 7.967, 5.59], [2.345, 2.781, 5.658], [3.814, 0.568, 5.798], [6.156, 8.966, 10.664], [1.793, 8.731, 9.305], [0.215, 3.765, 11.91], [2.765, 4.144, 6.513], [6.256, 7.944, 7.018], [7.613, 4.263, 10.569], [6.57, 7.658, 15.876], [8.501, 5.274, 8.255], [3.31, 10.001, 11.444], [6.557, 0.323, 5.68], [7.849, 10.387, 6.611], [6.161, 8.922, 14.837], [8.364, 9.707, 11.711], [1.267, 0.123, 5.486], [0.927, 2.608, 9.7], [5.297, 0.058, 7.969], [2.272, 2.344, 8.828], [1.971, 1.234, 7.699], [5.749, 4.013, 7.194], [7.004, 6.656, 6.399], [6.84, 9.381, 12.041], [9.842, 2.518, 22.868], [1.936, 1.754, 12.009], [4.737, 5.921, 17.517], [9.31, 5.79, 19.406], [7.491, 4.373, 19.675], [3.444, 4.267, 23.295], [2.002, 7.766, 21.773], [4.592, 6.015, 22.861], [9.506, 2.228, 14.809], [6.874, 10.24, 15.482], [1.858, 0.727, 19.732], [9.84, 6.017, 22.877], [5.842, 6.016, 21.276], [5.884, 0.765, 23.242], [8.284, 2.423, 18.58], [10.251, 6.66, 17.791], [8.692, 7.768, 23.304], [8.959, 1.401, 16.638], [8.696, 0.774, 23.303], [1.941, 4.141, 19.654], [8.693, 4.266, 23.298], [4.591, 9.513, 22.867], [9.86, 9.538, 19.303], [0.592, 9.511, 21.292], [3.899, 6.099, 14.564], [5.673, 2.567, 15.754], [9.728, 1.104, 19.188], [0.635, 4.269, 23.241], [7.678, 6.419, 18.3], [4.776, 4.015, 19.291], [1.738, 7.284, 11.713], [3.12, 9.514, 21.479], [4.566, 0.62, 19.168], [2.199, 5.79, 16.918], [8.59, 7.336, 16.735], [8.371, 2.518, 21.479], [0.636, 0.767, 23.241], [7.257, 7.768, 21.77], [9.814, 3.793, 18.781], [3.444, 7.765, 23.294], [9.843, 9.517, 22.878], [5.902, 5.834, 19.133], [8.37, 9.52, 21.492], [3.116, 6.016, 21.478], [3.178, 4.38, 18.042], [0.598, 2.516, 21.286], [9.374, 8.996, 15.618], [2.045, 10.616, 15.572], [0.59, 6.02, 21.29], [3.122, 2.514, 21.485], [5.885, 4.272, 23.242], [0.928, 2.36, 19.19], [3.444, 0.764, 23.298], [4.108, 9.266, 19.445], [4.015, 2.993, 14.279], [4.123, 3.446, 16.622], [9.326, 7.748, 19.991], [7.258, 0.768, 21.775], [2.347, 7.871, 19.637], [8.369, 6.019, 21.488], [5.884, 7.762, 23.237], [1.75, 7.609, 17.764], [7.255, 4.269, 21.77], [2.658, 2.182, 15.625], [4.591, 2.516, 22.874], [7.627, 3.08, 15.08], [5.845, 2.522, 21.291], [5.415, 7.767, 19.424], [0.634, 7.768, 23.251], [5.845, 9.512, 21.284], [2.006, 4.265, 21.769], [2.007, 0.764, 21.771], [2.12, 6.268, 15.023], [6.462, 2.558, 17.597], [8.36, 9.297, 17.918], [0.583, 9.286, 17.728], [3.417, 8.947, 17.518], [4.395, 0.976, 15.981], [5.475, 2.175, 19.356], [1.973, 2.707, 17.494], [4.456, 4.606, 13.572], [6.034, 4.756, 15.063], [8.326, 10.255, 16.431], [7.453, 5.229, 13.07], [3.643, 9.882, 16.019], [2.848, 8.357, 10.711], [0.634, 9.468, 15.697], [7.166, 1.211, 19.677], [5.272, 6.294, 15.815], [8.398, 5.757, 15.631], [4.564, 8.922, 14.931], [1.599, 7.913, 15.622]]}, "run_times": ["melt and quench of 2 cells with the learned potential PET-MAD, 64 runs (164 atoms): 2,758 to 4,999 s each on 4 vCPUs (AMD EPYC, Intel Xeon).", "r²SCAN relaxation, 128 runs (164 atoms): 114 to 558 s each on 16 vCPUs (AMD EPYC, Intel Xeon).", "HSE06 single point, 4 runs (164 atoms): 427 to 525 s each on 16 vCPUs (AMD EPYC)."]}